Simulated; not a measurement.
{"formula": "CaSb3O4Br3", "space_group": "I4mm", "property": "Bader charges", "method": {"name": "r²SCAN+rVV10, with Bader's analysis of the density", "program": "our DFT code", "known_error": "In our tests on over 100 crystals, our DFT code's and VASP's mean charges of an element differed by 0.01 e in the median, and by about 0.3 e at most, in perchlorates, where our DFT code's match a calculation with all the electrons."}, "notes": ["Sites are numbered by element in the order of the structure's list, and are given only where an element's atoms differ by 0.05 e or more.", "A Bader charge is not an oxidation state: in a salt it's usually smaller, and in an alloy it also counts how the atoms share the space.", "Our own script averages the atoms' charges, and gives any maximum of the density on a bond between two like atoms of a non-metal or metalloid to those atoms.", "The values leave out spin–orbit coupling.", "The remaining notes are on the crystal's structure and ground state.", "The gap in r²SCAN+rVV10 is typically 20 to 30% too narrow, by our tests."], "structure": {"cell": {"a": 3.795, "c": 29.187}, "sites": [["Ca", "2a", 0, 0, 0], ["Sb", "2a", 0, 0, 0.2756], ["Sb", "2a", 0, 0, 0.4215], ["Sb", "2a", 0, 0, 0.6926], ["O", "4b", 0, 0.5, 0.2354], ["O", "4b", 0, 0.5, 0.4524], ["Br", "2a", 0, 0, 0.1419], ["Br", "2a", 0, 0, 0.5505], ["Br", "2a", 0, 0, 0.8313]], "relaxed_in": "r²SCAN+rVV10", "starting_structure": "a calculated one, made by putting other elements into a structure from the Materials Project or the Crystallography Open Database and relaxing it with the learned potential PET-OMat"}, "values": {"mean_charges_e": {"Ca": 1.58, "Sb": 1.87, "O": -1.31, "Br": -0.65}, "charges_of_unlike_sites_e": {"Sb1": 1.87, "Sb2": 1.91, "Sb3": 1.85, "O1": -1.28, "O2": -1.34, "Br1": -0.55, "Br2": -0.79, "Br3": -0.62}, "mean_basin_volumes_Å3": {"Ca": 12.2, "Sb": 17.9, "O": 12.5, "Br": 31.4}}, "ground_state": {"method": "r²SCAN+rVV10", "program": "our DFT code", "energy_above_hull_meV_per_atom": 36, "magnetic_order": "none"}, "run_times": {"this_property": ["Our DFT code, r²SCAN+rVV10 single point with Bader charges (11 atoms, 200 k-points): 13 s on 4 vCPUs (AMD EPYC)."]}}